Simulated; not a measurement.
{"formula": "Na2AgPaSe4", "space_group": "P2/m", "property": "electric field gradients and quadrupole couplings", "method": {"name": "r²SCAN+rVV10", "program": "dft", "known_error": "In our tests on 74 crystals, 83 quadrupole couplings of various elements lay typically 10% from the measured ones, and within 25% four times in five, though small ones can be far off."}, "notes": ["The gradients are for atoms at rest. Vzz is the tensor's principal value of largest size. A coupling is the size of eQVzz/h, for the isotope's tabulated quadrupole moment Q (Stone, IAEA, INDC(NDS)-0833, 2021). A site's number counts its element's sites in the structure's order.", "Spin–orbit coupling is left out, which can move the gradients at and beside Pa. In our tests it moved some heavy elements' by next to nothing, and Bi's in Bi₂Se₃ by over half.", "The remaining notes are on the crystal's structure and ground state.", "Few compounds of Pa have been made, so a missing competing phase is likelier than usual.", "r²SCAN+rVV10 puts Cu's and Ag's filled d levels too high, so such a compound's gap is typically 0.6 to 1.1 eV too narrow, and can close.", "With spin–orbit coupling a gap in r²SCAN+rVV10 is usually too narrow, so it needn't be nearer the real one than the gap without."], "caution": "Some of these results are doubtful; see the notes after them.", "structure": {"cell": {"a": 6.777, "b": 4.189, "c": 7.265, "beta": 108.7}, "sites": [["Na", "1a", 0, 0, 0], ["Na", "1e", 0.5, 0.5, 0], ["Ag", "1f", 0, 0.5, 0.5], ["Pa", "1g", 0.5, 0, 0.5], ["Se", "2m", 0.2571, 0, 0.7314], ["Se", "2n", 0.2635, 0.5, 0.2682]], "relaxed_in": "r²SCAN+rVV10", "starting_structure": "a calculated one from the Alexandria database"}, "values": {"sites": {"Na1": {"Vzz_1e21_V_per_m2": -0.34, "asymmetry": 0.17, "Vzz_axis": "towards a neighbouring Se", "isotope": "23Na", "quadrupole_coupling_size_MHz": 0.86, "highest_NQR_line_MHz": 0.432}, "Na2": {"Vzz_1e21_V_per_m2": -0.26, "asymmetry": 0.91, "Vzz_axis": "along c", "isotope": "23Na", "quadrupole_coupling_size_MHz": 0.66, "highest_NQR_line_MHz": 0.373}, "Ag": {"Vzz_1e21_V_per_m2": 1.92, "asymmetry": 0.48}, "Pa": {"Vzz_1e21_V_per_m2": null}, "Se1": {"Vzz_1e21_V_per_m2": -6.39, "asymmetry": 0.06}, "Se2": {"Vzz_1e21_V_per_m2": -0.51, "asymmetry": 0.43}}}, "ground_state": {"method": "r²SCAN+rVV10", "program": "dft", "energy_above_hull_meV_per_atom": 37, "magnetic_order": "none"}, "notes_on_the_results": {"notes": ["In 10²¹ V/m², Vzz comes out as −26.5 (asymmetry 0.79) at Pa. That isn't given as a value, since the f shell may be partly filled, and this calculation can't be relied on for which of its orbitals are filled.", "Where the asymmetry is near 1, Vzz's sign and axis say little."]}, "run_times": {"this_property": ["r²SCAN+rVV10 single point with electric field gradients (8 atoms, 200 k-points): 35 s on 4 vCPUs (Intel Xeon)."]}}